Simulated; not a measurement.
{"formula": "Zr2Bi", "space_group": "I4/mmm", "property": "electric field gradients and quadrupole couplings", "method": {"name": "r²SCAN", "program": "dft", "known_error": "In our tests on 74 crystals, 83 quadrupole couplings of various elements lay typically 10% from the measured ones, and within 25% four times in five, though small ones can be far off."}, "notes": ["The gradients are for atoms at rest. Vzz is the tensor's principal value of largest size. A coupling is the size of eQVzz/h, for the isotope's tabulated quadrupole moment Q (Stone, IAEA, INDC(NDS)-0833, 2021, and for Bi arXiv:2503.19488). A site's number counts its element's sites in the structure's order. The gradients are calculated with harder PAW data than usual, which can change the gradients at elements other than Bi by about a tenth.", "Spin–orbit coupling is left out, which can move the gradients at and beside Bi. In our tests it moved some heavy elements' by next to nothing, and Bi's in Bi₂Se₃ by over half."], "caution": "Some of these results are doubtful; see the notes after them.", "structure": {"cell": {"a": 4.198, "c": 16.24}, "sites": [["Zr", "4c", 0, 0.5, 0], ["Zr", "4e", 0, 0, 0.1761], ["Bi", "4e", 0, 0, 0.3608]], "relaxed_in": "r²SCAN", "starting_structure": "a calculated one from the Open Quantum Materials Database"}, "values": {"sites": {"Zr1": {"Vzz_1e21_V_per_m2": -4.94, "asymmetry": 0.37, "isotope": "91Zr", "quadrupole_coupling_size_MHz": 21.0, "highest_NQR_line_MHz": 6.14}, "Zr2": {"Vzz_1e21_V_per_m2": -8.81, "asymmetry": 0.0, "isotope": "91Zr", "quadrupole_coupling_size_MHz": 37.5, "highest_NQR_line_MHz": 11.3}, "Bi": {"Vzz_1e21_V_per_m2": -2.45, "asymmetry": 0.0, "Vzz_axis": "along c (towards a neighbouring Zr)", "isotope": "209Bi", "quadrupole_coupling_size_MHz": 25.0, "highest_NQR_line_MHz": 4.17}}}, "ground_state": {"method": "r²SCAN", "program": "dft", "energy_above_hull_meV_per_atom": 0, "magnetic_order": "none"}, "notes_on_the_results": {"notes": ["By Löwdin's projections, Bi's p orbital along the axis of Vzz holds 1.26 electrons, and the two across it 1.24 each on average. These counts move charge from anions to cations, so they compare only between sites with like neighbours, and to about 0.03 electron. In our tests an imbalance of under 0.2 electron followed the gradient poorly.", "At Zr1 and Zr2, a coarser mesh of k-points may change the gradient by up to a quarter, or by 0.04 × 10²¹ V/m² where it is small.", "The remaining notes are on the crystal's structure and ground state.", "Learned potentials relaxed some other structures of this formula and put them higher, and DFT didn't calculate them, so one may still be lower."]}, "run_times": {"this_property": ["r²SCAN single point with electric field gradients (6 atoms, 3,087 k-points, 800 eV cutoff): 17 s on 16 vCPUs (Intel Xeon).", "r²SCAN single point with electric field gradients (6 atoms, 1,600 k-points, 800 eV cutoff): 46 s on 4 vCPUs (AMD EPYC).", "r²SCAN single point (6 atoms, 576 k-points): 12 s on 4 vCPUs (AMD EPYC).", "Together these used 8.4 vCPU-minutes."]}}